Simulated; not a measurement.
{"formula": "Sr6GeO8", "space_group": "Fm-3m", "property": "electric field gradients and quadrupole couplings", "method": {"name": "r²SCAN", "program": "dft", "known_error": "In our tests on 74 crystals, 83 quadrupole couplings of various elements lay typically 10% from the measured ones, and within 25% four times in five, though small ones can be far off."}, "notes": ["The gradients are for atoms at rest. Vzz is the tensor's principal value of largest size. A coupling is the size of eQVzz/h, for the isotope's tabulated quadrupole moment Q (Stone, IAEA, INDC(NDS)-0833, 2021). A site's number counts its element's sites in the structure's order.", "The remaining notes are on the crystal's structure and ground state.", "The gap in r²SCAN is typically 20 to 30% too narrow, by our tests."], "values": {"sites": {"Sr": {"Vzz_1e21_V_per_m2": 11.8, "asymmetry": 0.64, "isotope": "87Sr", "quadrupole_coupling_size_MHz": 86.7, "highest_NQR_line_MHz": 14.0}, "Ge": {"Vzz_1e21_V_per_m2": 0.0}, "O1": {"Vzz_1e21_V_per_m2": 0.0}, "O2": {"Vzz_1e21_V_per_m2": 8.37, "asymmetry": 0.0, "Vzz_axis": "along ⟨100⟩ (towards a neighbouring Ge)", "isotope": "17O", "quadrupole_coupling_size_MHz": 5.18, "highest_NQR_line_MHz": 1.55}}}, "structure": {"cell": {"a": 10.017}, "sites": [["Sr", "24d", 0, 0.25, 0.25], ["Ge", "4a", 0, 0, 0], ["O", "8c", 0.25, 0.25, 0.25], ["O", "24e", 0.1994, 0, 0]], "relaxed_in": "r²SCAN", "starting_structure": "a guess, made by putting other elements into a structure that a learned potential had relaxed, and scaling its cell"}, "ground_state": {"method": "r²SCAN", "program": "dft", "energy_above_hull_meV_per_atom": 143, "magnetic_order": "none"}, "notes_on_the_results": {"notes": ["By Löwdin's projections, O2's p orbital along the axis of Vzz holds 1.54 electrons, and the two across it 1.74 each on average. These counts move charge from anions to cations, so they compare only between sites with like neighbours, and to about 0.03 electron. In our tests an imbalance of under 0.2 electron followed the gradient poorly."]}, "run_times": {"this_property": ["r²SCAN single point with electric field gradients (15 atoms, 6×6×6 k-mesh): 6 s on 4 vCPUs (AMD EPYC).", "r²SCAN single point (15 atoms, 6×6×6 k-mesh): 8 s on 4 vCPUs (AMD EPYC).", "Together these used 56 vCPU-seconds."]}}